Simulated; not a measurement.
{"formula": "Ba6SrMg", "space_group": "I4/mmm", "property": "electric field gradients and quadrupole couplings", "method": {"name": "r²SCAN", "program": "dft", "known_error": "In our tests on 74 crystals, none a known magnet or with a U, 83 quadrupole couplings lay typically 10% from the measured ones, but small ones can be far off, and in four salts with nearly degenerate d orbitals Fe's Mössbauer splittings were mostly 1.6 to 3 times too large."}, "notes": ["The gradients are for atoms at rest. Vzz is the tensor's principal value of largest size. A coupling is the size of eQVzz/h, for the isotope's tabulated quadrupole moment Q (Stone, IAEA, INDC(NDS)-0833, 2021). A site's number counts its element's sites in the structure's order."], "caution": "Some of these results are doubtful; see the notes after them.", "structure": {"cell": {"a": 6.726, "c": 20.812}, "sites": [["Ba", "4e", 0, 0, 0.2485], ["Ba", "8g", 0, 0.5, 0.1071], ["Sr", "2a", 0, 0, 0], ["Mg", "2b", 0, 0, 0.5]], "relaxed_in": "r²SCAN", "starting_structure": "a calculated one from the Alexandria database"}, "values": {"sites": {"Ba1": {"Vzz_1e21_V_per_m2": 1.26, "asymmetry": 0.03, "isotope": "137Ba", "quadrupole_coupling_size_MHz": 7.22, "highest_NQR_line_MHz": 3.61}, "Ba2": {"Vzz_1e21_V_per_m2": -2.98, "asymmetry": 0.25, "isotope": "137Ba", "quadrupole_coupling_size_MHz": 17.0, "highest_NQR_line_MHz": 8.58}, "Sr": {"Vzz_1e21_V_per_m2": -2.18, "asymmetry": 0.01, "isotope": "87Sr", "quadrupole_coupling_size_MHz": 16.1, "highest_NQR_line_MHz": 2.68}, "Mg": {"Vzz_1e21_V_per_m2": 0.74, "asymmetry": 0.0, "Vzz_axis": "along c", "isotope": "25Mg", "quadrupole_coupling_size_MHz": 3.58, "highest_NQR_line_MHz": 1.08}}}, "ground_state": {"method": "r²SCAN", "program": "dft", "energy_above_hull_meV_per_atom": 61, "magnetic_order": "ferrimagnetic"}, "notes_on_the_results": {"notes": ["The run for the nuclei lost most of the crystal's weak moments, so its values aren't those of the magnetic state.", "At Ba1, Ba2 and Sr, a coarser mesh of k-points may change the gradient by up to a quarter, or by 0.04 × 10²¹ V/m² where it is small.", "The remaining notes are on the crystal's structure and ground state.", "DFT often gives a metal weak moments that the real one lacks, so this one's may not be real."]}, "run_times": {"this_property": ["r²SCAN single point with electric field gradients, 2 runs (16 atoms, spin-polarised): 4.3 min (120 k-points) and 5.3 min (200 k-points) on 16 vCPUs (AMD EPYC)."]}}